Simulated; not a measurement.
{"formula": "CsBCl4", "space_group": "P4_2/nmc", "property": "effective masses", "method": {"name": "r²SCAN+rVV10 without spin–orbit coupling or phonons, as the bare bands' conductivity masses, averaged over each edge's carriers at 300 K", "program": "The DFT code and BoltzTraP2 26.3.1", "known_error": "In our tests against HSE06 with spin–orbit coupling, r²SCAN's mean masses were 8% off for the electrons of 12 semiconductors and 13% off for the holes of nine, which were mostly too light."}, "notes": ["A carrier's mass is the harmonic mean over directions.", "The distance to the next band is the least at one k-point, among the states within 0.1 eV of the edge.", "The remaining notes are on the crystal's structure and ground state.", "The gap of a halide in r²SCAN+rVV10 is typically 25 to 35% too narrow, by our tests."], "caution": "The crystal's structure or ground state is in some doubt; see the notes after the results.", "structure": {"origin_choice": 2, "cell": {"a": 6.398, "c": 8.59}, "sites": [["Cs", "2a", 0.75, 0.25, 0.75], ["B", "2b", 0.75, 0.25, 0.25], ["Cl", "8g", 0.25, 0.5118, 0.6262]], "relaxed_in": "r²SCAN+rVV10", "starting_structure": "a calculated one, made by putting other elements into a structure from the Materials Project or the Crystallography Open Database and relaxing it with the learned potential PET-OMat"}, "values": {"electron_mass_mₑ": 0.76, "electron_density_of_states_mass_mₑ": 0.75, "effective_density_of_conduction_states_at_300_K_per_cm3": 1.6e+19, "conduction_bottom_at": "Γ", "distance_to_the_next_conduction_band_eV": 0.64, "hole_mass_mₑ": 2.6, "hole_masses_by_direction_mₑ": {"in the ab plane": 2.2, "along c": 3.6}, "hole_density_of_states_mass_mₑ": 3.7, "effective_density_of_valence_states_at_300_K_per_cm3": 1.8e+20, "valence_top_at": "Γ", "distance_to_the_next_valence_band_eV": 0.0}, "ground_state": {"method": "r²SCAN+rVV10", "program": "dft", "energy_above_hull_meV_per_atom": 7, "magnetic_order": "none"}, "notes_on_the_results": {"notes": ["The remaining notes are on the crystal's structure and ground state.", "The crystal lies 7 meV per atom above another structure of this formula, one built by analogy with a form of NaBH₄, in space group Pnma."]}, "run_times": {"this_property": ["r²SCAN+rVV10 single point with band energies (12 atoms, 36 k-points, bands at 24 k-points): 12 s on 4 vCPUs (Intel Xeon).", "r²SCAN+rVV10 single point with band energies, 4 runs (12 atoms, 36 k-points): from 10 s (bands at 122 k-points) to 33 s (bands at 320 k-points) on 16 vCPUs (Intel Xeon), summing to 79 s.", "BoltzTraP2, band interpolation and Boltzmann transport (12 atoms, 7 bands, 349 irreducible k-points): 4 s on 4 vCPUs (Intel Xeon).", "Together these used 22 vCPU-minutes."]}}